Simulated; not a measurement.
{"formula": "YNiAl2", "space_group": "Cmcm", "property": "relaxed structure and ground state", "method": {"name": "revPBE+D3", "program": "dft", "in_general": "The crystal is relaxed with density functional theory in a plane-wave PAW code, using revPBE+D3, with spin. That is revPBE, a GGA functional, with the D3(BJ) correction for dispersion forces. DFT starts from a learned potential's guess (PET-MAD or PET-OMat) where that lies near the starting structure, and from the starting structure too where the guess goes far. A few collinear magnetic orders are tried wherever a moment survives, and the relaxation keeps the starting symmetry unless such an order lowers it. All this is at 0 K, for perfectly ordered crystals, without zero-point energy, spin–orbit coupling or a Hubbard U."}, "structure": {"cell": {"a": 4.02, "b": 10.008, "c": 6.759}, "sites": [["Y", "4c", 0, 0.0625, 0.25], ["Ni", "4c", 0, 0.7855, 0.25], ["Al", "8f", 0, 0.346, 0.0538]], "relaxed_in": "revPBE+D3", "starting_structure": "a calculated one from the Materials Project", "before_relaxation": {"space_group": "Cmcm", "cell": {"a": 4.018, "b": 10.292, "c": 6.85}, "sites": [["Y", "4c", 0, 0.0592, 0.25], ["Ni", "4c", 0, 0.7838, 0.25], ["Al", "8f", 0, 0.3381, 0.0557]]}}, "values": {"volume_Å3_per_atom": 16.99, "density_g_per_cm3": 4.92, "formation_energy_eV_per_atom": -0.64, "band_gap_eV": 0.0, "magnetic_order": "none"}, "notes_on_the_results": {"notes": ["Relaxed YNiAl₂: space group Cmcm, 8 atoms in the primitive cell, 16.99 Å³ per atom, 4.92 g/cm³", "Neighbours: Y has 3 Ni (1 at 2.77 and 2 at 3.00 Å), 10 Al (4 at 3.02, 2 at 3.13 and 4 at 3.24 Å) and 2 Y at 3.60 Å. Ni has 6 Al (2 at 2.44 and 4 at 2.48 Å) and 3 Y (1 at 2.77 and 2 at 3.00 Å). Al has 3 Ni (1 at 2.44 and 2 at 2.48 Å), 4 Al (1 at 2.65, 2 at 2.87 and 1 at 3.17 Å) and 5 Y (2 at 3.02, 1 at 3.13 and 2 at 3.24 Å). The shortest Ni–Ni distance is 4.00 Å.", "Formation energy: −0.640 eV per atom, from hcp Y (space group P6_3/mmc), ferromagnetic fcc Ni (space group Fm-3m) and fcc Al (space group Fm-3m).", "Magnetism: no moments. No lower state came from starting with parallel or opposed spins.", "Band gap (revPBE+D3): none, so it is a metal. The density of states at the Fermi level, averaged over about 0.1 eV, is 0.46 per eV per atom."]}, "run_times": {"this_calculation": ["revPBE+D3 single point, 10 runs: from 4 s (8 atoms, 240 k-points, light settings) to 15 s (16 atoms, 120 k-points, spin-polarised, light settings) on 4 vCPUs (AMD EPYC), summing to 88 s.", "revPBE+D3 single point, 2 runs (16 atoms, spin-polarised, light settings): 10 s (120 k-points) and 11 s (144 k-points) on 16 vCPUs (AMD EPYC).", "revPBE+D3 relaxation (8 atoms, 300 k-points, 7 steps): 15 s on 4 vCPUs (AMD EPYC).", "revPBE+D3 single point with band energies (8 atoms, 320 k-points, bands at 286 k-points): 11 s on 4 vCPUs (AMD EPYC).", "s-dftd3, D3 dispersion energies at several volumes (8 atoms): 1 s on 4 vCPUs (AMD EPYC).", "Together these used 13 vCPU-minutes."]}}